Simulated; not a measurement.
{"formula": "ScCo4Sn2Ge4", "space_group": "I-42m", "property": "Mössbauer parameters", "of": {"nucleus": "119Sn"}, "method": {"name": "r²SCAN", "program": "dft", "known_error": "In our tests its isomer shifts missed 27 measured ones by 0.12 mm/s on average, and its splittings were typically a quarter off, and too large for tin(II)."}, "notes": ["The parameters are for atoms at rest. Velocities are for the γ ray of 23.87 keV. The splitting has the sign of eQVzz, for the excited level's tabulated quadrupole moment Q of −132 mb (Stone, IAEA, INDC(NDS)-0833, 2021).", "The isomer shift is against CaSnO₃ or SnO₂, from the density at the nucleus by a straight line that is fitted to the measured shifts of 27 sites. How well it ranks similar crystals hasn't been tested.", "Spin–orbit coupling is left out, which can move the gradients at and beside Sn. In our tests it moved some heavy elements' by next to nothing, and Bi's in Bi₂Se₃ by over half.", "The remaining notes are on the crystal's structure and ground state.", "r²SCAN puts the magnetic metals Cr, Fe and Co too low in energy beside many of their compounds, so one that has been made can seem unstable, most of all where that element is among its competing phases. r²SCAN puts grey tin, the reference for Sn, about 0.1 eV per atom too far below white tin, the metal (against the real difference in Mehl et al., arXiv:2010.07168). So a metal's formation energy can be about 0.1 eV too high for each Sn atom, as our fit to measured intermetallics also finds, with a wide scatter. That changes its energy above the hull only where elemental Sn is a competing phase."], "values": {"sites": {"Sn": {"isomer_shift_mm_per_s": 1.83, "quadrupole_splitting_mm_per_s": -2.31, "Vzz_1e21_V_per_m2": 27.6, "asymmetry": 0.28, "Vzz_axis": "along c"}}}, "structure": {"cell": {"a": 6.482, "c": 8.317}, "sites": [["Sc", "2a", 0, 0, 0], ["Co", "8i", 0.1708, 0.1708, 0.4113], ["Sn", "4c", 0, 0.5, 0], ["Ge", "8i", 0.1688, 0.1688, 0.7028]], "relaxed_in": "r²SCAN", "starting_structure": "a calculated one from the Open Quantum Materials Database"}, "ground_state": {"method": "r²SCAN", "program": "dft", "energy_above_hull_meV_per_atom": 86, "magnetic_order": "none"}, "notes_on_the_results": {"notes": ["By Löwdin's projections, Sn's valence shell holds 1.39 s and 2.65 p electrons, of which the p orbital along the axis of Vzz holds 0.68 electrons, and the two across it 0.99 each on average. These counts move charge from anions to cations, so they compare only between sites with like neighbours, and to about 0.03 electron. In our tests such counts followed large changes of a gradient, but not always those of about 10%. In a few test crystals an s electron was worth about +3.6 mm/s of shift, and a p electron −0.4."]}, "run_times": {"this_property": ["r²SCAN single point with electric field gradients (11 atoms, 1,152 k-points): 23 s on 16 vCPUs (AMD EPYC).", "r²SCAN single point with electric field gradients (11 atoms, 8×8×8 k-mesh): 33 s on 4 vCPUs (AMD EPYC).", "r²SCAN single point (11 atoms, 8×8×8 k-mesh): 47 s on 4 vCPUs (AMD EPYC).", "Together these used 11 vCPU-minutes."]}}